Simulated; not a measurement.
{"formula": "CsRb2CdH5", "space_group": "I4/mcm", "property": "point defect", "of": {"defect": "Rb vacancy"}, "method": {"name": "HSE06 supercell at one k-point, with the atoms held where r²SCAN left them after a search in PBEsol, and corrected for its size", "program": "VASP 6.6.1, with our DFT code for the band gap and the permittivities, and pydefect 0.10.1 for the correction", "known_error": "This sort of defect wasn't checked systematically, but donors' levels deeper than 0.1 eV were 0.3 eV from measured ones on average, and anion vacancies' 0.5 eV; it binds localised holes less deeply than our study in r²SCAN, by up to 2 eV in the widest gaps."}, "notes": ["Charges from +3 to −1 were calculated, in a supercell of 72 atoms whose images lie 11.4 Å apart. There, at one mean-value k-point, away from Γ, VASP relaxed 13 defect structures with PBEsol, and then, with r²SCAN, the best at each charge that the defect held. A relaxation stops, often at its first step in the second functional, once it is predicted to gain under 4 meV more in the first or 8 meV in the second, and that gain is counted. One that runs out of steps may have up to 50 meV left. The size correction (after Kumagai and Oba) uses a static permittivity of 7.4 to 8.1 by axis.", "The remaining notes are on the crystal's structure and ground state.", "The gap in r²SCAN is typically 20 to 30% too narrow, by our tests."], "caution": "Some of these results are doubtful; see the notes after them.", "values": {"stable_charges": null, "transition_levels": null}, "structure": {"cell": {"a": 8.079, "c": 12.334}, "sites": [["Cs", "4a", 0, 0, 0.25], ["Rb", "8h", 0.1804, 0.6804, 0], ["Cd", "4b", 0, 0.5, 0.25], ["H", "4c", 0, 0, 0], ["H", "16l", 0.1269, 0.6269, 0.3413]], "relaxed_in": "r²SCAN", "starting_structure": "a calculated one from the Alexandria database"}, "ground_state": {"method": "r²SCAN", "program": "our DFT code", "energy_above_hull_meV_per_atom": 0, "magnetic_order": "none"}, "notes_on_the_results": {"notes": ["VASP then ran HSE06 on three of the defect's structures and on the perfect cell, with the atoms held. Those are the states that were stable in r²SCAN or might become so, and the hybrid hasn't tested any other charge. The valence-band top is the perfect cell's highest level, moved by r²SCAN's step from its k-point to the true top, and the gap of 3.8 eV is HSE06's by our DFT code.", "Its levels in HSE06 aren't settled, since not every run finished soundly.", "Counting from the valence-band top, the study from r²SCAN's energies, in the same gap, has (0/−1) at 0.86 eV. That study's energy at a charge of 0 isn't plain r²SCAN's, whose self-interaction tends to spread a carrier. The trapped hole's energy is taken from its orbital, as calculated in the same structure without that carrier.", "These further numbers aren't settled. By HSE06's own states, at 0 and −1, (0/−1) lies 0.62 eV above the valence-band top."]}, "run_times": {"this_property": ["Our DFT code, r²SCAN single point (18 atoms, 3×3×3 k-mesh): 7 s on 4 vCPUs (Intel Xeon).", "Our DFT code, HSE06 single point with band energies (18 atoms, 16 k-points, bands at 1 k-point): 44 s on 16 vCPUs (Intel Xeon).", "Our DFT code, r²SCAN single point with band energies (18 atoms, 75 k-points, bands at 4 k-points): 11 s on 4 vCPUs (Intel Xeon).", "Our DFT code, r²SCAN DFPT Γ-point phonons, permittivity and Born charges with their ground state (18 atoms, 3×3×3 k-mesh, further k-points of its own for the field's response): 42 s on 16 vCPUs (Intel Xeon).", "pydefect, finite-size charge corrections, 20 runs: 2 to 4 s each on 4 vCPUs, summing to 48 s.", "Its runs, timed or not, include those on the perfect crystal, and the semilocal search for the defect's structures."]}}